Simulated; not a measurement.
{"formula": "NiV2Se4", "space_group": "P-3m1", "property": "electric field gradients and quadrupole couplings", "method": {"name": "r²SCAN+rVV10", "program": "our DFT code", "known_error": "In our tests on 74 crystals, none a known magnet or with a U, 83 quadrupole couplings lay typically 10% from the measured ones, but small ones can be far off, and in four salts with nearly degenerate d orbitals Fe's Mössbauer splittings were mostly 1.6 to 3 times too large."}, "notes": ["The gradients are for atoms at rest. Vzz is the tensor's principal value of largest size. A coupling is the size of eQVzz/h, for the isotope's tabulated quadrupole moment Q (Stone, IAEA, INDC(NDS)-0833, 2021). A site's number counts its element's sites in the structure's order.", "The gradient at Ni is less sure than the known error says. In our repeats of gradients over 0.3 × 10²¹ V/m² that passed our other checks, our DFT code's and VASP's sizes differed by over a quarter at 17 of 48 sites of Ni and 12 of 44 of Ir, against 4% of all others.", "The gradients are those of the magnetic state, whose order, uneven filling of the orbitals or slight distortion can give a site a gradient or an asymmetry that the structure's symmetry forbids. Where it makes a site's atoms differ, the largest is given. An NQR line leaves out the hyperfine field of that order, which would split it.", "The remaining notes are on the crystal's structure and ground state.", "r²SCAN's large moments can open a gap in a chalcogenide or pnictide of Fe, Co or Ni that is really a metal, as FeSe is, though a real gap may also be over twice as wide.", "r²SCAN+rVV10 can choose the wrong magnetic order, or give one to a crystal that really has none."], "caution": "The crystal's structure or ground state is in some doubt; see the notes after the results.", "structure": {"cell": {"a": 3.619, "c": 11.705}, "sites": [["Ni", "1a", 0, 0, 0], ["V", "2c", 0, 0, 0.256], ["Se", "2d", "1/3", "2/3", 0.1173], ["Se", "2d", "1/3", "2/3", 0.6291]], "relaxed_in": "r²SCAN+rVV10", "starting_structure": "a calculated one from the Materials Project"}, "values": {"sites": {"Ni": {"Vzz_1e21_V_per_m2": 1.65, "asymmetry": 0.0, "isotope": "61Ni", "quadrupole_coupling_size_MHz": 6.45, "highest_NQR_line_MHz": 3.22}, "V": {"Vzz_1e21_V_per_m2": 4.54, "asymmetry": 0.0, "Vzz_axis": "along c", "isotope": "51V", "quadrupole_coupling_size_MHz": 5.7, "highest_NQR_line_MHz": 1.22}, "Se1": {"Vzz_1e21_V_per_m2": -2.45, "asymmetry": 0.0}, "Se2": {"Vzz_1e21_V_per_m2": -0.64, "asymmetry": 0.01}}}, "ground_state": {"method": "r²SCAN+rVV10", "program": "our DFT code", "energy_above_hull_meV_per_atom": 69, "magnetic_order": "antiferromagnetic", "kind_of_order_is_decided_in_this_method": false}, "notes_on_the_results": {"notes": ["By Löwdin's projections, V's d orbitals hold 3.72 electrons, and dxy + dx²−y² − (dxz + dyz)/2 − dz² is +0.38, with z along the axis of Vzz. These counts move charge from anions to cations, so they compare only between sites with like neighbours, and to about 0.03 electron. A positive imbalance makes Vzz more positive, but uneven p orbitals, which aren't counted, often outweigh it.", "The remaining notes are on the crystal's structure and ground state.", "The crystal's relaxation began in space group C2/m with 7 atoms in the primitive cell, and ended within 0.03 Å of the higher symmetry of space group P-3m1.", "Another structure of this formula, a measured one (COD 4344328) in space group C2/m, lies 51 meV per atom below the crystal.", "The magnetic order is undecided, since the lowest states are too close to rank with confidence."]}, "run_times": {"this_property": ["Our DFT code, r²SCAN+rVV10 single point with electric field gradients (14 atoms, 144 k-points, spin-polarised): 1.8 min on 16 vCPUs (AMD EPYC).", "Our DFT code, r²SCAN+rVV10 single point (14 atoms, 144 k-points, spin-polarised): 2.0 min on 16 vCPUs (AMD EPYC).", "Together these used 60 vCPU-minutes."]}}